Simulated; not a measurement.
{"formula": "NH4CsI2", "space_group": "I4_1/amd", "property": "electric field gradients and quadrupole couplings", "method": {"name": "r²SCAN+rVV10", "program": "dft", "known_error": "In our tests on 74 crystals, 83 quadrupole couplings of various elements lay typically 10% from the measured ones, and within 25% four times in five, though small ones can be far off."}, "notes": ["The gradients are for atoms at rest. Vzz is the tensor's principal value of largest size. A coupling is the size of eQVzz/h, for the isotope's tabulated quadrupole moment Q (Stone, IAEA, INDC(NDS)-0833, 2021).", "Spin–orbit coupling is left out, which can move the gradients at and beside I. In our tests it moved some heavy elements' by next to nothing, and Bi's in Bi₂Se₃ by over half.", "Our tests had no ²H, and no ¹⁴N in a molecule. Where water or a CH₃, NH₃ or NH₄ group turns, a measured coupling is an average, and can be far smaller.", "The remaining notes are on the crystal's structure and ground state.", "The gap in r²SCAN+rVV10 is typically 20 to 30% too narrow, by our tests.", "With spin–orbit coupling a gap in r²SCAN+rVV10 is usually too narrow, so it needn't be nearer the real one than the gap without."], "values": {"sites": {"Cs": {"Vzz_1e21_V_per_m2": 3.05, "asymmetry": 0.0, "isotope": "133Cs", "quadrupole_coupling_size_MHz": 0.253, "highest_NQR_line_MHz": 0.054}, "N": {"Vzz_1e21_V_per_m2": -0.29, "asymmetry": 0.0, "isotope": "14N", "quadrupole_coupling_size_MHz": 0.141, "highest_NQR_line_MHz": 0.106}, "H": {"Vzz_1e21_V_per_m2": 3.11, "asymmetry": 0.02, "isotope": "2H", "quadrupole_coupling_size_MHz": 0.215, "highest_NQR_line_MHz": 0.162}, "I": {"Vzz_1e21_V_per_m2": 6.04, "asymmetry": 0.76, "Vzz_axis": "at right angles to c (towards a neighbouring H)", "isotope": "127I", "quadrupole_coupling_size_MHz": 101, "highest_NQR_line_MHz": 27.7}}}, "structure": {"origin_choice": 2, "cell": {"a": 7.444, "c": 14.919}, "sites": [["Cs", "4a", 0, 0.75, 0.125], ["N", "4b", 0, 0.25, 0.375], ["H", "16h", 0, 0.1372, 0.4144], ["I", "8e", 0, 0.25, 0.1364]], "relaxed_in": "r²SCAN+rVV10", "starting_structure": "a calculated one from the Alexandria database"}, "ground_state": {"method": "r²SCAN+rVV10", "program": "dft", "energy_above_hull_meV_per_atom": 36, "magnetic_order": "none"}, "notes_on_the_results": {"notes": ["By Löwdin's projections, I's p orbital along the axis of Vzz holds 1.87 electrons, and the two across it 1.84 each on average. These counts move charge from anions to cations, so they compare only between sites with like neighbours, and to about 0.03 electron. In our tests an imbalance of under 0.2 electron followed the gradient poorly."]}, "run_times": {"this_property": ["r²SCAN+rVV10 single point with electric field gradients (16 atoms, 5×5×5 k-mesh): 24 s on 4 vCPUs (Intel Xeon).", "r²SCAN+rVV10 single point (16 atoms, 5×5×5 k-mesh): 29 s on 4 vCPUs (Intel Xeon).", "Together these used 3.5 vCPU-minutes."]}}